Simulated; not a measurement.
{"formula": "Y3ScPd4", "space_group": "Pmmm", "property": "Bader charges", "method": {"name": "r²SCAN, with Bader's analysis of the density", "program": "our DFT code", "known_error": "In our tests on over 100 crystals, our DFT code's and VASP's mean charges of an element differed by 0.01 e in the median, and by about 0.3 e at most, in perchlorates, where our DFT code's match a calculation with all the electrons."}, "notes": ["Sites are numbered by element in the order of the structure's list, and are given only where an element's atoms differ by 0.05 e or more.", "A Bader charge is not an oxidation state: in a salt it's usually smaller, and in an alloy it also counts how the atoms share the space.", "Our own script averages the atoms' charges, and gives any maximum of the density on a bond between two like atoms of a non-metal or metalloid to those atoms.", "Electrons between the atoms, as in an electride, count as an atom's unless the density has a maximum there."], "structure": {"cell": {"a": 3.448, "b": 4.872, "c": 9.784}, "sites": [["Y", "1a", 0, 0, 0], ["Y", "2r", 0, 0.5, 0.2555], ["Sc", "1c", 0, 0, 0.5], ["Pd", "1f", 0.5, 0.5, 0], ["Pd", "1h", 0.5, 0.5, 0.5], ["Pd", "2s", 0.5, 0, 0.2688]], "relaxed_in": "r²SCAN", "starting_structure": "a calculated one from the Alexandria database"}, "values": {"mean_charges_e": {"Y": 1.65, "Sc": 1.59, "Pd": -1.63}, "charges_of_unlike_sites_e": {"Pd1": -1.69, "Pd2": -1.57, "Pd3": -1.64}, "mean_basin_volumes_Å3": {"Y": 15.3, "Sc": 11.5, "Pd": 26.7}}, "ground_state": {"method": "r²SCAN", "program": "our DFT code", "energy_above_hull_meV_per_atom": 39, "magnetic_order": "none"}, "run_times": {"this_property": ["Our DFT code, r²SCAN single point with Bader charges (8 atoms, 560 k-points): 36 s on 4 vCPUs (AMD EPYC)."]}}